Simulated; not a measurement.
{"material": "amorphous Hf₀.₈In₀.₂O₁.₉ on GaN", "family": "amorphous insulators on GaN and silicon carbide", "design": {"channel": "GaN", "host": "Hf", "guest": "In", "share": 0.2, "nitrogen": 0}, "what": "band alignment of amorphous Hf₀.₈In₀.₂O₁.₉ on GaN(0001)", "method": "The line-up is the mean of 10 stacks in r²SCAN, and the insulator's edges are the median of 6 vibrating cells in dielectric-dependent PBE0. All were quenched with the learned potential PET-MAD. The channel's edges are HSE06's, with spin–orbit coupling. The code is our DFT code, but for the channel's lattice and spin–orbit shift and the permittivity, which are VASP's. The interfaces are abrupt, with no interlayer. A stack has a gap if r²SCAN gives it over 0.3 eV at its one k-point. The others are averaged in, and the barriers are unsound if they are the majority. The optical permittivity is from r²SCAN in VASP.", "check_against_measurements": {"summary": "Barriers for holes were compared with 18 photoemission values from three groups, mostly of simple oxides on GaN. A change of insulator within one group's values was 0.63 eV off, against 1.03 eV for predicting no change, but among the metal oxides alone it was hardly better than predicting no change. Barriers for electrons failed the same check (1.6 eV off, no better than no change), and oxynitrides, the interface's own dipole and the other properties are unchecked.", "properties": {"barrier for holes": {"bar": "missed, with an error in a change of 0.63 eV, where 0.5 was allowed and predicting no change gives 1.03", "least_change_taken_as_resolved": "0.65 eV"}}, "failed": {"barrier for electrons": "an error in a change of 1.63 eV, against a bar of 0.50 and 1.60 for predicting no change"}}, "known_limit": "Against 12 measured cases on GaN and SiC, ten of this method's conduction edges were within about 0.8 eV, as often high as low. MgO's was about 3 eV too low, and that of an oxide of Al and Ti 1.5 eV too high. So a change in the barrier for electrons between insulators was no better than predicting none.", "caveats": ["By our own rule, a cell is partly crystallised if its cations' strongest Bragg peak is over half a perfect crystal's. Glassy ones have 0.15 to 0.4 of it, and some lie between.", "The hybrid's gaps of these glasses can miss those of real films by about 2 eV either way. Silica's is 9.9 eV against a measured 8.9 (Afanas'ev and Stesmans, 2000), and MgO's barriers on GaN are 2.3 eV for holes and 0.1 for electrons, against a measured 1.2 and 2.8 (Supardan and colleagues, 2019)."], "against_photoemission": "This very pair wasn't compared. In the check's HfO₂ on GaN, the barrier for holes is 0.31 eV above the median of 2 series of measurements (whose values span 1.3 eV). This design may miss by another amount.", "percent_of_stacks_with_a_gap": 100.0, "channel_gap_ev": 3.154, "values": {"electron_barrier_ev": 0.643, "hole_barrier_ev": 1.188, "insulator_gap_ev": 4.984, "density_g_cm3": 8.591, "optical_permittivity": 4.115}, "standard_errors_of_sampling": {"electron_barrier_ev": 0.081, "hole_barrier_ev": 0.055, "insulator_gap_ev": 0.068, "density_g_cm3": 0.073, "optical_permittivity": 0.024}, "partly_crystallised_but_counted_with_the_rest": {"stacks": "0 of 10", "cells_of_the_glass": "0 of 6"}, "definitions": "The barrier for holes is the channel's valence edge less the insulator's, and that for electrons is the insulator's conduction edge less the channel's. By our own rule, the glass's valence edge passes over one filled level for every 20 anions, which in oxides usually puts it 0.2 to 0.7 eV under the highest, and with nitrogen can put it further. Its conduction edge passes over up to as many empty levels that are spread over fewer than ten atoms.", "run_times": ["r²SCAN and HSE06 on the channel's crystal in our DFT code (4 atoms): 11 s on 16 vCPUs (Intel Xeon).", "melt, quench and vibrations of the glass with PET-MAD, 6 runs (116 atoms): 917 to 993 s each on 4 vCPUs (Intel Xeon).", "r²SCAN relaxation of the glass in our DFT code, 6 runs (116 atoms): 308 to 1,742 s each on 16 vCPUs (AMD EPYC, Intel Xeon).", "levels of the glass in our DFT code, once with HSE06 and twice with dielectric-dependent PBE0, 6 runs (116 atoms): 641 to 808 s each on 16 vCPUs (AMD EPYC).", "melt and quench of the insulator on the channel with PET-MAD, 10 runs (293 atoms): 1,202 to 4,118 s each on 16 vCPUs (AMD EPYC).", "r²SCAN relaxation of the stack in our DFT code, 10 runs (383 atoms): 450 to 1,464 s each on 16 vCPUs (AMD EPYC, Intel Xeon)."]}